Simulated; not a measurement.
{"formula": "Tl3Mn2Cl2F5", "space_group": "I4/mmm", "property": "relaxed structure and formation energy", "method": {"name": "r²SCAN+U+rVV10 (U = 1.7 eV on Mn)", "program": "our DFT code", "known_error": "On oxides and halides with a U in our tests, it missed measured formation enthalpies by 0.03 eV per atom and volumes by 2% on average; but in 131 F-rich crystals, r²SCAN+rVV10, mostly without a U, made every volume smaller than the measured one, by 6% on average. Its competing phases and elements may have used any of our builds. Put on one zero, their energies agreed within 0.13 meV per atom in nine of ten, but about one magnetic run in fifty ended in another state."}, "notes": ["A learned potential took the relaxation's first steps, and DFT finished it. No distortion of lower symmetry was looked for, except any that an order of spins or orbitals brings, so the crystal may be unstable against one.", "The values with spin–orbit coupling rest on a further run, with no atom moved and the spins started along c. All the others leave it out. In our tests on six compounds, our DFT code and VASP differed by 0.01 eV per atom on average in the coupling's effect on the formation energy.", "The hull is built from a list of measured and predicted phases of these elements, in the same method. Most of those were relaxed by a learned potential and then loosely by DFT, which in a few left the potential's cell as it was.", "The energies of the metals with a U, and of O₂, F₂ and Cl₂, each have a shift that is fitted to measured formation enthalpies.", "In our tests on fluorides of Cr and Co, the method favoured the metal's higher valence by about 0.2 eV per metal atom, which bears on the energy above the hull.", "A label such as Tl1 counts that element's sites, in the structure's order.", "The formation energy is relative to hcp Tl, Mn's fitted energy, Cl₂'s fitted energy and F₂'s fitted energy.", "Our list of phases has no other structure of this formula, so none was compared.", "Its gap is called direct or indirect in the zone of the magnetic cell, which is twice as large as the crystal's primitive cell and folds its bands.", "In our tests on five chlorides and bromides, the gap in r²SCAN with a U was up to 1.5 eV too narrow. We have tested no fluoride, whose gap may be several eV too narrow.", "With spin–orbit coupling a gap in r²SCAN+U+rVV10 is usually too narrow, so it needn't be nearer the real one than the gap without.", "r²SCAN+U+rVV10 can choose the wrong magnetic order, or give one to a crystal that really has none."], "structure": {"cell": {"a": 4.31, "c": 23.944}, "sites": [["Tl", "2a", 0, 0, 0], ["Tl", "4e", 0, 0, 0.1712], ["Mn", "4e", 0, 0, 0.4133], ["Cl", "4e", 0, 0, 0.3062], ["F", "2b", 0, 0, 0.5], ["F", "8g", 0, 0.5, 0.0846]], "relaxed_in": "r²SCAN+U+rVV10 (U = 1.7 eV on Mn)", "before_relaxation": {"source": "a calculated one from the Alexandria database", "space_group": "I4/mmm", "cell": {"a": 4.399, "c": 24.848}, "sites": [["Tl", "2a", 0, 0, 0], ["Tl", "4e", 0, 0, 0.1729], ["Mn", "4e", 0, 0, 0.4145], ["Cl", "4e", 0, 0, 0.31], ["F", "2b", 0, 0, 0.5], ["F", "8g", 0, 0.5, 0.0847]]}}, "values": {"formation_energy_eV_per_atom": -2.178, "energy_above_hull_meV_per_atom": 17, "band_gap_eV": 3.41, "gap_is_direct": false, "least_direct_gap_eV": 3.53, "density_g_per_cm3": 6.64, "volume_Å3_per_atom": 18.53, "magnetic_order": "antiferromagnetic", "kind_of_order_is_decided_in_this_method": true, "net_moment_μB_per_formula_unit": 0.0, "formation_energy_with_spin_orbit_eV_per_atom": -2.13, "band_gap_with_spin_orbit_eV": 3.22, "dimensions_of_bonding": 3, "is_polar": false, "nearest_neighbours_Å": {"Mn–F": 2.08, "Mn–Cl": 2.56, "Tl–F": 2.96}, "neighbours": {"Tl1": "12 F (8 at 2.96 and 4 at 3.05 Å) [TlF₁₂ cuboctahedron]", "Tl2": "4 F at 2.99 Å and 5 Cl (4 at 3.10 and 1 at 3.23 Å)", "Mn": "5 F (1 at 2.08 and 4 at 2.16 Å) and 1 Cl at 2.56 Å [MnF₅Cl octahedron]", "Cl": "1 Mn at 2.56 Å and 5 Tl (4 at 3.10 and 1 at 3.23 Å)", "F1": "2 Mn at 2.08 Å (180° apart) and 4 Tl at 3.05 Å", "F2": "2 Mn at 2.16 Å (177° apart) and 4 Tl (2 at 2.96 and 2 at 2.99 Å)"}, "shortest_distances_of_other_pairs_Å": {"Tl–Mn": 3.66}, "lowest_mixture_of_other_formulas": [{"formula": "TlMnF3", "space_group": "Pm-3m", "share_of_atoms": 0.417, "formation_energy_eV_per_atom": -2.575, "structure_is_from": "the Materials Project"}, {"formula": "TlCl", "space_group": "Pm-3m", "share_of_atoms": 0.333, "formation_energy_eV_per_atom": -1.158, "structure_is_from": "the Materials Project"}, {"formula": "MnF2", "space_group": "Pbcn", "share_of_atoms": 0.25, "formation_energy_eV_per_atom": -2.944, "structure_is_from": "the Materials Project"}], "energy_above_that_mixture_meV_per_atom": 17}, "notes_on_the_results": {"notes": ["Through its 12 F, Tl1 shares faces with 6 Tl and 8 Mn, and corners with 12 Tl. Through its 5 Cl and 4 F, Tl2 shares faces with 5 Tl and 4 Mn, edges with 4 Tl, and corners with 8 Tl and 1 Mn. Through its 1 Cl and 5 F, Mn shares faces with 8 Tl, and corners with 1 Tl and 5 Mn (Mn–F–Mn 177 to 180°).", "The MnF₂ in the mixture lies 3 meV per atom below its usual form, which is in space group P4_2/mnm (COD 9007535).", "Occupations of the d shells' natural orbitals, out of 1 for each spin, with U = 1.7 eV on Mn: Mn, majority 1.00 × 3, 0.99 × 2 and minority 0.08, 0.07, 0.02 × 3."]}, "run_times": {"relaxation_and_ground_state": ["The learned potential PET-OMat, first guess at the structure, which DFT may not use (12 atoms): 10 s on 4 vCPUs (AMD EPYC).", "Our DFT code, r²SCAN+U+rVV10 single point, 7 runs (spin-polarised): from 6 s (12 atoms, 49 k-points) to 11 s (24 atoms, 32 k-points, light settings) on 4 vCPUs (AMD EPYC), summing to 51 s.", "Our DFT code, r²SCAN+U+rVV10 single point, 4 runs (24 atoms, spin-polarised, light settings): from 6 s to 13 s (both of those: 36 k-points) on 16 vCPUs, summing to 36 s.", "Our DFT code, r²SCAN+U+rVV10 relaxation, 4 runs (spin-polarised): from 6 s (12 atoms, 200 k-points, 2 steps) to 22 s (24 atoms, 100 k-points, 4 steps) on 16 vCPUs, summing to 56 s.", "Our DFT code, r²SCAN+U+rVV10 single point with band energies, 3 runs (24 atoms, spin-polarised): from 16 s (20 k-points, bands at 11 k-points) to 38 s (100 k-points, bands at 74 k-points) on 16 vCPUs, summing to 84 s.", "Our DFT code, r²SCAN+U+rVV10+SOC single point with band energies, 2 runs (24 atoms, 20 k-points): 38 s (bands at 11 k-points) and 67 s (with a search for the band edges over many further k-points) on 16 vCPUs (Intel Xeon).", "Together these used 79 vCPU-minutes."]}}